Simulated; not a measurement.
{"formula": "LaBrCl2", "space_group": "P2_1/m", "property": "relaxed structure and formation energy", "method": {"name": "r²SCAN+rVV10", "program": "dft"}, "notes": ["A learned potential took the relaxation's first steps, and DFT finished it. No distortion of lower symmetry was looked for, except any that an order of spins or orbitals brings, so the crystal may be unstable against one.", "The hull is built from a list of measured and predicted phases of these elements, in the same method. Most of those were relaxed by a learned potential and then loosely by DFT, which in a few left the potential's cell as it was.", "A label such as Cl1 counts that element's sites, in the structure's order.", "The formation energy is relative to double hcp La, solid Br₂ and Cl₂ molecules.", "The gap of a halide in r²SCAN+rVV10 is typically 25 to 35% too narrow, by our tests."], "caution": "Some of these results are doubtful; see the notes after them.", "values": {"formation_energy_eV_per_atom": -2.683, "energy_above_hull_meV_per_atom": 0, "cohesive_energy_eV_per_atom": 4.77, "band_gap_eV": 3.97, "gap_is_direct": true, "least_direct_gap_eV": 3.97, "density_g_per_cm3": 4.35, "volume_Å3_per_atom": 27.67, "magnetic_order": "none", "dimensions_of_bonding": 3, "is_polar": false, "nearest_neighbours_Å": {"La–Cl": 2.94, "La–Br": 3.1}, "neighbours": {"La": "6 Cl (2 at 2.94 and 4 at 2.95 Å) and 3 Br (2 at 3.10 and 1 at 3.15 Å) [LaCl₆Br₃ tricapped trigonal prism]", "Br": "3 La (2 at 3.10 and 1 at 3.15 Å)", "Cl1": "3 La (2 at 2.94 and 1 at 2.95 Å)", "Cl2": "3 La at 2.95 Å"}, "lowest_mixture_of_other_formulas": [{"formula": "LaCl3", "space_group": "P6_3/m", "share_of_atoms": 0.5, "formation_energy_eV_per_atom": -2.871, "structure_is_from": "the Materials Project"}, {"formula": "LaBr2Cl", "space_group": "P2_1/m", "share_of_atoms": 0.5, "formation_energy_eV_per_atom": -2.493, "structure_is_from": "OQMD"}], "energy_above_that_mixture_meV_per_atom": -2}, "structure": {"cell": {"a": 7.367, "b": 4.414, "c": 7.659, "beta": 117.27}, "sites": [["La", "2e", 0.1694, 0.25, 0.3351], ["Br", "2e", 0.7791, 0.25, 0.9233], ["Cl", "2e", 0.1052, 0.25, 0.6884], ["Cl", "2e", 0.5968, 0.25, 0.4019]], "relaxed_in": "r²SCAN+rVV10", "before_relaxation": {"source": "a calculated one from the Open Quantum Materials Database", "space_group": "P2_1/m", "cell": {"a": 7.52, "b": 4.41, "c": 7.74, "beta": 117.98}, "sites": [["La", "2e", 0.1699, 0.25, 0.3375], ["Br", "2e", 0.7831, 0.25, 0.9197], ["Cl", "2e", 0.1016, 0.25, 0.687], ["Cl", "2e", 0.5939, 0.25, 0.4011]]}}, "notes_on_the_results": {"notes": ["Through its 3 Br and 6 Cl, La shares faces with 2 La, and edges with 6 La.", "Another structure of this formula, one built by analogy with a form of PrBrCl₂, in space group Pm, lies 5 meV per atom above the crystal, which counts as a tie, and has nearly the same volume.", "The relaxed crystal is itself among the listed phases, one from OQMD.", "No moments survive from a start with parallel spins.", "The band gap is direct, at Γ. The conduction bands are as low at the zone-boundary point k = (0, 0.5, 0), to within 0.01 eV. Here k is in the reciprocal axes of the conventional cell."], "on_the_method": {"known_error": "On compounds with a large volume per atom in our tests, it missed measured formation enthalpies by 0.06 eV per atom and volumes by 1.7% on average. Its competing phases and elements may have used any of our builds. Put on one zero, their energies agreed within 0.13 meV per atom in nine of ten, but about one magnetic run in fifty ended in another state."}}, "run_times": {"relaxation_and_ground_state": ["The learned potential PET-MAD, first guess at the structure, which DFT may not use (8 atoms): 13 s on 4 vCPUs (AMD EPYC).", "r²SCAN+rVV10 single point, 2 runs (8 atoms): 7 s (45 k-points, spin-polarised) and 7 s (180 k-points) on 4 vCPUs (AMD EPYC).", "r²SCAN+rVV10 relaxation (8 atoms, 45 k-points, 6 steps): 10 s on 4 vCPUs (AMD EPYC).", "r²SCAN+rVV10 single point with band energies (8 atoms, 45 k-points, bands at 100 k-points): 6 s on 16 vCPUs (AMD EPYC).", "r²SCAN+rVV10 single point with band energies (8 atoms, 45 k-points, bands at 19 k-points): 6 s on 4 vCPUs (AMD EPYC).", "Together these used 4.5 vCPU-minutes."]}}